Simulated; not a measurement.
{"formula": "WO3", "space_group": "P2_1/c", "property": "point defect", "of": {"defect": "interstitial W"}, "method": {"name": "DD-RSH-CAM supercell at one k-point, with the atoms relaxed from where r²SCAN left them after a search in PBEsol, and corrected for its size, with r²SCAN's changes of energy in a larger supercell of 128 atoms", "program": "VASP 6.6.1, with our DFT code for the band gap and the permittivities, and pydefect 0.10.1 for the correction", "known_error": "This sort of defect wasn't checked systematically, but donors' levels deeper than 0.1 eV were 0.4 eV from measured ones on average, and anion vacancies' 0.2 eV; those tests had no larger supercell and no relaxation in the hybrid."}, "notes": ["Charges from +6 to +2 were calculated, in a supercell of 64 atoms whose images lie 10.5 Å apart. There, at one mean-value k-point, away from Γ, VASP relaxed 35 defect structures with PBEsol, and then, with r²SCAN, the best at each charge that the defect held. A relaxation stops, often at its first step in the second functional, once it is predicted to gain under 4 meV more in the first or 8 meV in the second, and that gain is counted. One that runs out of steps may have up to 50 meV left. The size correction (after Kumagai and Oba) uses a static permittivity of 11 to over 200 by axis.", "Only its likeliest places were calculated, so a lower one may have been missed.", "The remaining notes are on the crystal's structure and ground state.", "The gap in r²SCAN is typically 20 to 30% too narrow, by our tests."], "caution": "Some of these results are doubtful; see the notes after them.", "structure": {"cell": {"a": 7.341, "b": 7.554, "c": 10.603, "beta": 133.12}, "sites": [["W", "4e", 0.0331, 0.0301, 0.2807], ["W", "4e", 0.4688, 0.5255, 0.7168], ["O", "4e", 0.0229, 0.2406, 0.7353], ["O", "4e", 0.2134, 0.0106, 0.9951], ["O", "4e", 0.2238, 0.0355, 0.5055], ["O", "4e", 0.2787, 0.5339, 0.2787], ["O", "4e", 0.2801, 0.5336, 0.7807], ["O", "4e", 0.5026, 0.7405, 0.2206]], "relaxed_in": "r²SCAN", "starting_structure": "a measured one from the Crystallography Open Database"}, "values": {"stable_charges": null, "transition_levels": null}, "ground_state": {"method": "r²SCAN", "program": "our DFT code", "energy_above_hull_meV_per_atom": 0, "magnetic_order": "none"}, "notes_on_the_results": {"notes": ["VASP then relaxed the perfect cell and five of the defect's structures in DD-RSH-CAM, on the same lattice. The perfect cell's atoms moved by up to 0.16 Å, which gained 0.79 eV, and the defect's structures were given the same moves beforehand. The valence-band top is the perfect cell's highest level, moved by r²SCAN's step from its k-point to the true top. The gap of 3.74 eV is DD-RSH-CAM's by our DFT code on r²SCAN's structure, less the 0.02 eV by which relaxing narrowed it at the cell's k-point. These values leave out spin–orbit coupling, which narrows the ground state's gap by 0.08 eV. DD-RSH-CAM's share of exact exchange falls from 100% at short range to 19% at long range, which is the inverse of the crystal's electronic permittivity, and is half way between at 0.4 Å. Where a band edge is made of d levels whose shell isn't full, DD-RSH-CAM's gap can be far too wide: by 1 to 3 eV in the monoxides from MnO to NiO (Liu et al., 2020, J. Phys.: Condens. Matter 32, 015502). In our tests it is 0.7 eV too wide in TiO₂, whose shell is empty, and in LiCoO₂, whose cobalt has no moment, it is 6.5 eV where HSE06 gives 4.2.", "With r²SCAN, VASP also relaxed the states that are stable or nearly so in a larger supercell, of 128 atoms whose images lie 13.0 Å apart, and corrected them likewise. That changed their energies by +0.53 eV at +6 and +0.24 eV at +5. DD-RSH-CAM wasn't run in that cell, and its energies at those charges are given the same changes.", "Its levels in DD-RSH-CAM aren't settled, since at a charge of +5 a carrier has a wide orbital, which in so small a cell gains up to 0.4 eV too much by exchange with itself.", "Counting from the valence-band top, the study from r²SCAN's energies, in HSE06's gap of 2.9 eV, has (+6/+5) shallow, about 0.15 eV from the conduction-band bottom by a hydrogen-like model; (+5/+4) shallow, about 0.11 eV from the conduction-band bottom by a hydrogen-like model; (+4/+3) shallow, about 0.068 eV from the conduction-band bottom by a hydrogen-like model; (+3/+2) shallow, about 0.038 eV from the conduction-band bottom by a hydrogen-like model; (+2/+1) shallow, about 0.017 eV from the conduction-band bottom by a hydrogen-like model; (+1/0) shallow, under 0.01 eV from the conduction-band bottom by a hydrogen-like model.", "These further numbers aren't settled. By DD-RSH-CAM's own states, at +6, +5, +4 and +3, (+6/+5) lies 0.58 eV below the conduction-band bottom, and (+5/+3) lies 0.53 eV below the conduction-band bottom. The energy of so spread an electron depends on the cell. At its one k-point, the perfect crystal's lowest empty level lies 0.24 eV above the conduction-band bottom, and the electron gains up to 0.36 eV by exchange with itself."]}, "run_times": {"this_property": ["Our DFT code, r²SCAN DFPT permittivity and Born charges with their ground state (32 atoms, 36 k-points, 36-point k-mesh for the density and further k-points of its own for the field's response): 2.5 min on 16 vCPUs (AMD EPYC).", "Our DFT code, RPA@r²SCAN dielectric matrix at one q-point with its ground state (32 atoms, 2 k-points, 1,790 empty bands, 150 eV screening cutoff): 66 s on 16 vCPUs (AMD EPYC).", "Our DFT code, DD-RSH-CAM single point (32 atoms, 3×3×3 k-mesh): 2.5 min on 16 vCPUs (AMD EPYC).", "Our DFT code, DD-RSH-CAM's screened stand-in single point with band energies (32 atoms, 3×3×3 k-mesh, bands at 6 k-points): 5.2 min on 16 vCPUs (AMD EPYC).", "Our DFT code, HSE06 single point with band energies (32 atoms, 3×3×3 k-mesh, bands at 6 k-points): 4.5 min on 16 vCPUs (AMD EPYC).", "Our DFT code, r²SCAN single point with band energies (32 atoms, 54 k-points, bands at 4 k-points): 7 s on 16 vCPUs (AMD EPYC).", "Our DFT code, r²SCAN DFPT Γ-point phonons, permittivity and Born charges with their ground state (32 atoms, 36 k-points, 36-point k-mesh for the density and further k-points of its own for the field's response): 10 s on one H100 GPU.", "Our DFT code, r²SCAN DFPT Γ-point phonons with their ground state (32 atoms, 128 k-points): 2.9 min on 16 vCPUs (AMD EPYC).", "pydefect, finite-size charge corrections, 49 runs: 2 to 4 s each on 4 vCPUs (AMD EPYC), summing to 2.2 min.", "Its runs, timed or not, include those on the perfect crystal, and the semilocal search for the defect's structures."]}}